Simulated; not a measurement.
{"formula": "C23H32O6", "space_group": "P1", "property": "electric field gradients and quadrupole couplings", "method": {"name": "r²SCAN+rVV10", "program": "dft", "known_error": "In our tests on 74 crystals, 83 quadrupole couplings of various elements lay typically 10% from the measured ones, and within 25% four times in five, though small ones can be far off."}, "notes": ["The gradients are for atoms at rest. Vzz is the tensor's principal value of largest size. A coupling is the size of eQVzz/h, for the isotope's tabulated quadrupole moment Q (Stone, IAEA, INDC(NDS)-0833, 2021). A site's number counts its element's sites in the structure's order.", "Our tests had no ²H. Where water or a CH₃, NH₃ or NH₄ group turns, a measured coupling is an average, and can be far smaller.", "The remaining notes are on the crystal's structure and ground state.", "In a crystal of molecules, the gap in r²SCAN+rVV10 was typically 35 to 45% narrower than by G₀W₀ in our tests."], "caution": "Some of these results are doubtful; see the notes after them.", "structure": {"cell": {"a": 7.258, "b": 7.553, "c": 10.06, "alpha": 100.6, "beta": 95.13, "gamma": 115.29}, "sites": [["C", "1a", 0, 0, 0], ["C", "1a", 0.0021, 0.8722, 0.7427], ["C", "1a", 0.0106, 0.413, 0.5366], ["C", "1a", 0.044, 0.0517, 0.8614], ["C", "1a", 0.0709, 0.3093, 0.6106], ["C", "1a", 0.0823, 0.8424, 0.184], ["C", "1a", 0.1275, 0.8993, 0.048], ["C", "1a", 0.1924, 0.5785, 0.5148], ["C", "1a", 0.3029, 0.4102, 0.642], ["C", "1a", 0.4363, 0.5527, 0.2249], ["C", "1a", 0.4901, 0.6594, 0.1097], ["C", "1a", 0.5722, 0.4542, 0.2504], ["C", "1a", 0.6405, 0.9675, 0.9437], ["C", "1a", 0.6784, 0.0109, 0.805], ["C", "1a", 0.7192, 0.8147, 0.1347], ["C", "1a", 0.7625, 1.0024, 0.2483], ["C", "1a", 0.7688, 0.8696, 0.9955], ["C", "1a", 0.7821, 0.5529, 0.2262], ["C", "1a", 0.8561, 0.725, 0.182], ["C", "1a", 0.9096, 0.1454, 0.8043], ["C", "1a", 0.9313, 0.1225, 0.6484], ["C", "1a", 0.9748, 0.3618, 0.8831], ["C", "1a", 0.9949, 0.9497, 0.6127], ["H", "1a", 0.0507, 0.1455, 0.0744], ["H", "1a", 0.0919, 0.7622, 0.9693], ["H", "1a", 0.1382, 0.458, 0.8861], ["H", "1a", 0.1465, 0.0053, 0.5832], ["H", "1a", 0.1235, 0.8235, 0.7533], ["H", "1a", 0.1421, 0.9827, 0.2656], ["H", "1a", 0.1642, 0.7592, 0.2132], ["H", "1a", 0.2926, 1.0008, 0.0606], ["H", "1a", 0.3427, 0.1383, 0.8484], ["H", "1a", 0.274, 0.4389, 0.2038], ["H", "1a", 0.3665, 0.4696, 0.7523], ["H", "1a", 0.3691, 0.3115, 0.5993], ["H", "1a", 0.3921, 0.7335, 0.0958], ["H", "1a", 0.3866, 0.9509, 0.463], ["H", "1a", 0.4583, 0.6593, 0.3222], ["H", "1a", 0.4547, 0.5446, 0.0143], ["H", "1a", 0.4948, 0.1578, 0.4204], ["H", "1a", 0.4746, 0.8691, 0.9321], ["H", "1a", 0.5448, 0.1094, 0.6736], ["H", "1a", 0.6269, 0.8673, 0.7288], ["H", "1a", 0.6564, 0.0649, 0.2247], ["H", "1a", 0.6749, 0.1087, 0.0176], ["H", "1a", 0.7416, 0.9638, 0.3471], ["H", "1a", 0.7216, 0.7238, 0.9217], ["H", "1a", 0.7787, 0.0769, 0.5881], ["H", "1a", 0.8552, 0.7424, 0.7408], ["H", "1a", 0.9209, 0.1214, 0.2624], ["H", "1a", 0.8868, 0.83, 0.5247], ["H", "1a", 0.8821, 0.4228, 0.8348], ["H", "1a", 0.854, 0.3802, 0.4945], ["H", "1a", 0.8871, 0.4942, 0.2583], ["H", "1a", 0.9514, 0.3702, 0.9895], ["O", "1a", 0.2044, 0.7044, 0.4512], ["O", "1a", 0.2558, 0.2003, 0.8802], ["O", "1a", 0.3651, 0.5761, 0.5767], ["O", "1a", 0.4861, 0.0935, 0.4966], ["O", "1a", 0.5498, 0.1016, 0.7697], ["O", "1a", 0.5108, 0.3034, 0.2978]], "relaxed_in": "r²SCAN+rVV10", "starting_structure": "a measured one from the Crystallography Open Database"}, "values": {"sites": {"C1": {"Vzz_1e21_V_per_m2": -0.21, "asymmetry": 0.1}, "C2": {"Vzz_1e21_V_per_m2": 0.47, "asymmetry": 0.81}, "C3": {"Vzz_1e21_V_per_m2": 1.76, "asymmetry": 0.83}, "C4": {"Vzz_1e21_V_per_m2": 3.23, "asymmetry": 0.07}, "C5": {"Vzz_1e21_V_per_m2": 4.27, "asymmetry": 0.39}, "C6": {"Vzz_1e21_V_per_m2": -0.69, "asymmetry": 0.57}, "C7": {"Vzz_1e21_V_per_m2": -0.69, "asymmetry": 0.93}, "C8": {"Vzz_1e21_V_per_m2": -3.64, "asymmetry": 0.71}, "C9": {"Vzz_1e21_V_per_m2": 4.62, "asymmetry": 0.16}, "C10": {"Vzz_1e21_V_per_m2": -0.37, "asymmetry": 0.94}, "C11": {"Vzz_1e21_V_per_m2": -0.77, "asymmetry": 0.75}, "C12": {"Vzz_1e21_V_per_m2": 5.23, "asymmetry": 0.31}, "C13": {"Vzz_1e21_V_per_m2": -0.36, "asymmetry": 0.15}, "C14": {"Vzz_1e21_V_per_m2": 3.69, "asymmetry": 0.21}, "C15": {"Vzz_1e21_V_per_m2": -0.37, "asymmetry": 0.08}, "C16": {"Vzz_1e21_V_per_m2": 0.86, "asymmetry": 0.37}, "C17": {"Vzz_1e21_V_per_m2": 0.47, "asymmetry": 0.53}, "C18": {"Vzz_1e21_V_per_m2": 1.85, "asymmetry": 0.5}, "C19": {"Vzz_1e21_V_per_m2": 4.82, "asymmetry": 0.21}, "C20": {"Vzz_1e21_V_per_m2": 0.89, "asymmetry": 0.34}, "C21": {"Vzz_1e21_V_per_m2": -1.24, "asymmetry": 0.22}, "C22": {"Vzz_1e21_V_per_m2": 0.62, "asymmetry": 0.47}, "C23": {"Vzz_1e21_V_per_m2": 1.18, "asymmetry": 0.72}, "H1": {"Vzz_1e21_V_per_m2": 2.69, "asymmetry": 0.01, "isotope": "2H", "quadrupole_coupling_size_MHz": 0.186, "highest_NQR_line_MHz": 0.14}, "H2": {"Vzz_1e21_V_per_m2": 2.71, "asymmetry": 0.02, "isotope": "2H", "quadrupole_coupling_size_MHz": 0.188, "highest_NQR_line_MHz": 0.142}, "H3": {"Vzz_1e21_V_per_m2": 2.88, "asymmetry": 0.03, "isotope": "2H", "quadrupole_coupling_size_MHz": 0.199, "highest_NQR_line_MHz": 0.151}, "H4": {"Vzz_1e21_V_per_m2": 2.77, "asymmetry": 0.04, "isotope": "2H", "quadrupole_coupling_size_MHz": 0.191, "highest_NQR_line_MHz": 0.145}, "H5": {"Vzz_1e21_V_per_m2": 2.76, "asymmetry": 0.01, "isotope": "2H", "quadrupole_coupling_size_MHz": 0.19, "highest_NQR_line_MHz": 0.143}, "H6": {"Vzz_1e21_V_per_m2": 2.66, "asymmetry": 0.01, "isotope": "2H", "quadrupole_coupling_size_MHz": 0.184, "highest_NQR_line_MHz": 0.139}, "H7": {"Vzz_1e21_V_per_m2": 2.76, "asymmetry": 0.03, "isotope": "2H", "quadrupole_coupling_size_MHz": 0.191, "highest_NQR_line_MHz": 0.145}, "H8": {"Vzz_1e21_V_per_m2": 2.75, "asymmetry": 0.01, "isotope": "2H", "quadrupole_coupling_size_MHz": 0.19, "highest_NQR_line_MHz": 0.143}, "H9": {"Vzz_1e21_V_per_m2": 3.61, "asymmetry": 0.14, "isotope": "2H", "quadrupole_coupling_size_MHz": 0.249, "highest_NQR_line_MHz": 0.196}, "H10": {"Vzz_1e21_V_per_m2": 2.8, "asymmetry": 0.03, "isotope": "2H", "quadrupole_coupling_size_MHz": 0.193, "highest_NQR_line_MHz": 0.146}, "H11": {"Vzz_1e21_V_per_m2": 2.71, "asymmetry": 0.05, "isotope": "2H", "quadrupole_coupling_size_MHz": 0.187, "highest_NQR_line_MHz": 0.143}, "H12": {"Vzz_1e21_V_per_m2": 2.54, "asymmetry": 0.08, "isotope": "2H", "quadrupole_coupling_size_MHz": 0.176, "highest_NQR_line_MHz": 0.135}, "H13": {"Vzz_1e21_V_per_m2": 2.79, "asymmetry": 0.03, "isotope": "2H", "quadrupole_coupling_size_MHz": 0.193, "highest_NQR_line_MHz": 0.146}, "H14": {"Vzz_1e21_V_per_m2": 3.54, "asymmetry": 0.13, "isotope": "2H", "quadrupole_coupling_size_MHz": 0.245, "highest_NQR_line_MHz": 0.191}, "H15": {"Vzz_1e21_V_per_m2": 2.68, "asymmetry": 0.02, "isotope": "2H", "quadrupole_coupling_size_MHz": 0.185, "highest_NQR_line_MHz": 0.139}, "H16": {"Vzz_1e21_V_per_m2": 2.63, "asymmetry": 0.02, "isotope": "2H", "quadrupole_coupling_size_MHz": 0.182, "highest_NQR_line_MHz": 0.137}, "H17": {"Vzz_1e21_V_per_m2": 3.74, "asymmetry": 0.13, "isotope": "2H", "quadrupole_coupling_size_MHz": 0.259, "highest_NQR_line_MHz": 0.202}, "H18": {"Vzz_1e21_V_per_m2": 2.76, "asymmetry": 0.02, "isotope": "2H", "quadrupole_coupling_size_MHz": 0.191, "highest_NQR_line_MHz": 0.144}, "H19": {"Vzz_1e21_V_per_m2": 3.47, "asymmetry": 0.15, "isotope": "2H", "quadrupole_coupling_size_MHz": 0.24, "highest_NQR_line_MHz": 0.189}, "H20": {"Vzz_1e21_V_per_m2": 2.55, "asymmetry": 0.04, "isotope": "2H", "quadrupole_coupling_size_MHz": 0.176, "highest_NQR_line_MHz": 0.134}, "H21": {"Vzz_1e21_V_per_m2": 2.75, "asymmetry": 0.02, "isotope": "2H", "quadrupole_coupling_size_MHz": 0.19, "highest_NQR_line_MHz": 0.143}, "H22": {"Vzz_1e21_V_per_m2": 2.71, "asymmetry": 0.01, "isotope": "2H", "quadrupole_coupling_size_MHz": 0.187, "highest_NQR_line_MHz": 0.141}, "H23": {"Vzz_1e21_V_per_m2": 2.81, "asymmetry": 0.03, "isotope": "2H", "quadrupole_coupling_size_MHz": 0.194, "highest_NQR_line_MHz": 0.147}, "H24": {"Vzz_1e21_V_per_m2": 2.61, "asymmetry": 0.01, "isotope": "2H", "quadrupole_coupling_size_MHz": 0.18, "highest_NQR_line_MHz": 0.136}, "H25": {"Vzz_1e21_V_per_m2": 2.6, "asymmetry": 0.03, "isotope": "2H", "quadrupole_coupling_size_MHz": 0.18, "highest_NQR_line_MHz": 0.136}, "H26": {"Vzz_1e21_V_per_m2": 2.77, "asymmetry": 0.01, "isotope": "2H", "quadrupole_coupling_size_MHz": 0.192, "highest_NQR_line_MHz": 0.144}, "H27": {"Vzz_1e21_V_per_m2": 2.82, "asymmetry": 0.03, "isotope": "2H", "quadrupole_coupling_size_MHz": 0.195, "highest_NQR_line_MHz": 0.148}, "H28": {"Vzz_1e21_V_per_m2": 2.79, "asymmetry": 0.03, "isotope": "2H", "quadrupole_coupling_size_MHz": 0.193, "highest_NQR_line_MHz": 0.146}, "H29": {"Vzz_1e21_V_per_m2": 2.82, "asymmetry": 0.04, "isotope": "2H", "quadrupole_coupling_size_MHz": 0.195, "highest_NQR_line_MHz": 0.148}, "H30": {"Vzz_1e21_V_per_m2": 2.92, "asymmetry": 0.05, "isotope": "2H", "quadrupole_coupling_size_MHz": 0.202, "highest_NQR_line_MHz": 0.154}, "H31": {"Vzz_1e21_V_per_m2": 2.86, "asymmetry": 0.08, "isotope": "2H", "quadrupole_coupling_size_MHz": 0.198, "highest_NQR_line_MHz": 0.152}, "H32": {"Vzz_1e21_V_per_m2": 2.81, "asymmetry": 0.03, "isotope": "2H", "quadrupole_coupling_size_MHz": 0.194, "highest_NQR_line_MHz": 0.147}, "O1": {"Vzz_1e21_V_per_m2": -13.5, "asymmetry": 0.32, "Vzz_axis": "at 89° to its shortest bond (to C)", "isotope": "17O", "quadrupole_coupling_size_MHz": 8.33, "highest_NQR_line_MHz": 2.45}, "O2": {"Vzz_1e21_V_per_m2": 16.3, "asymmetry": 0.94, "Vzz_axis": "at 44° to the line to its nearest atom, an H", "isotope": "17O", "quadrupole_coupling_size_MHz": 10.1, "highest_NQR_line_MHz": 2.69}, "O3": {"Vzz_1e21_V_per_m2": 14.8, "asymmetry": 0.58, "Vzz_axis": "at 38° to its shortest bond (to C)", "isotope": "17O", "quadrupole_coupling_size_MHz": 9.16, "highest_NQR_line_MHz": 2.59}, "O4": {"Vzz_1e21_V_per_m2": -13.9, "asymmetry": 0.79, "Vzz_axis": "at 89° to the line to its nearest atom, an H", "isotope": "17O", "quadrupole_coupling_size_MHz": 8.6, "highest_NQR_line_MHz": 2.35}, "O5": {"Vzz_1e21_V_per_m2": -16.5, "asymmetry": 0.9, "Vzz_axis": "at 88° to the line to its nearest atom, an H", "isotope": "17O", "quadrupole_coupling_size_MHz": 10.2, "highest_NQR_line_MHz": 2.74}, "O6": {"Vzz_1e21_V_per_m2": -17.3, "asymmetry": 0.04, "Vzz_axis": "along a", "isotope": "17O", "quadrupole_coupling_size_MHz": 10.7, "highest_NQR_line_MHz": 3.22}}}, "ground_state": {"method": "r²SCAN+rVV10", "program": "dft", "energy_above_hull_meV_per_atom": 134, "magnetic_order": "none"}, "notes_on_the_results": {"notes": ["By Löwdin's projections, O2's p orbital along the axis of Vzz holds 1.32 electrons, and the two across it 1.80 each on average; O5's p orbital along the axis of Vzz holds 1.93 electrons, and the two across it 1.50 each on average; O6's p orbital along the axis of Vzz holds 1.87 electrons, and the two across it 1.46 each on average. These counts move charge from anions to cations, so they compare only between sites with like neighbours, and to about 0.03 electron. In our tests such counts followed large changes of a gradient, but not always those of about 10%.", "Where the asymmetry is near 1, Vzz's sign and axis say little.", "The remaining notes are on the crystal's structure and ground state.", "Its volume ends 7% smaller than in the measured structure from which it began. The calculation leaves out thermal and zero-point expansion."]}, "run_times": {"this_property": ["r²SCAN+rVV10 single point with electric field gradients (61 atoms, 100 k-points): 38 s on 16 vCPUs (AMD EPYC).", "r²SCAN+rVV10 single point (61 atoms, 100 k-points): 60 s on 16 vCPUs (AMD EPYC).", "Together these used 26 vCPU-minutes."]}}